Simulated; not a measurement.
{"formula": "ZnBeSe2", "space_group": "Cm", "property": "lattice thermal conductivity", "of": {"temperature_K": 300}, "method": {"name": "the phonons' Boltzmann equation with three-phonon, four-phonon and isotope scattering, and wave-like tunnelling between branches, on forces from r²SCAN", "program": "The DFT code, phono3py 4.13 and FourPhonon 1.3, with our own scripts for the force constants", "known_error": "In our test of r²SCAN near 300 K on 44 crystals that are bonded in three dimensions, it lay typically 13% above single crystals' measured values and 50% above polycrystals', and one in ten was off by a factor of 2."}, "notes": ["Zn and Be are ordered here on sites with like surroundings, over which a real sample may mix them at random. The conductivity is the ordered model's. Scattering by disorder is left out, so the disordered alloy's may be several times lower, above all where it mixes unlike masses.", "The conductivity is a mean over directions, for the perfect lattice as it is at 0 K, whether or not that survives to this temperature.", "The force constants were fitted to the forces in 178 randomly displaced supercells, with Born charges found by perturbation theory with r²SCAN.", "The strongest bonds set the cubic forces' share, which says little of a loosely held atom.", "The carriers' medians are weighted by the heat that each mode carries, and that of the free path needn't be the product of the other two. These medians follow whichever modes still carry the heat, so more scattering can raise them.", "Branches are counted from the lowest at each wavevector.", "The phonons' mesh has 1,350 wavevectors, and a listed mode's share of the heat is that of all its equivalent wavevectors together. The modes nearest Γ also stand for the longer waves that the mesh misses, so their shares, and those of the lowest frequencies, depend on the mesh.", "The grains' walls are taken to scatter every phonon. The values by axis within one grain include tunnelling.", "An element's sites are numbered in the order in which the structure lists them.", "Wavevectors q are in the reciprocal axes of the conventional cell.", "The remaining notes are on the crystal's structure and ground state.", "The gap in r²SCAN is typically 20 to 30% too narrow, by our tests."], "structure": {"cell": {"a": 12.651, "b": 3.815, "c": 6.663, "beta": 99.62}, "sites": [["Zn", "2a", 0, 0, 0], ["Zn", "2a", 0.244, 0, 0.7361], ["Be", "2a", 0.4933, 0, 0.4861], ["Be", "2a", 0.7489, 0, 0.2486], ["Se", "2a", 0.1955, 0, 0.0757], ["Se", "2a", 0.4391, 0, 0.7872], ["Se", "2a", 0.6731, 0, 0.5305], ["Se", "2a", 0.9292, 0, 0.3205]], "relaxed_in": "r²SCAN", "starting_structure": "a calculated one from the Alexandria database"}, "values": {"conductivity_W_per_m_K": 16, "conductivity_by_axis_W_per_m_K": {"a": 15, "b": 19, "c": 15}, "principal_conductivities_W_per_m_K": [14, 16, 19], "isotopically_pure_conductivity_W_per_m_K": 18, "conductivity_in_100_nm_grains_W_per_m_K": 7.2, "conductivity_by_axis_within_one_100_nm_grain_W_per_m_K": {"a": 5.8, "b": 9.4, "c": 6.6}, "frequency_below_which_heat_is_carried_in_100_nm_grains_cm-1": {"50%": 71, "90%": 161}, "percent_of_heat_by_the_lowest_three_branches_in_100_nm_grains": 58, "lattice_thermal_diffusivity_mm2_per_s": 8.9, "isochoric_heat_capacity_MJ_per_m3_K": 1.84, "heat_carriers": {"median_free_path_nm": 150, "median_speed_km_per_s": 2.5, "median_lifetime_ps": 51, "percent_of_heat_capacity_that_carries_half_the_heat": 1.0}, "frequency_below_which_heat_is_carried_cm-1": {"50%": 51, "90%": 122}, "percent_of_heat_by_frequency_cm-1": {"0 to 20": 10, "20 to 40": 27, "40 to 60": 24, "60 to 80": 18, "80 to 100": 6, "100 to 120": 4, "120 to 140": 3, "140 to 160": 3, "over 160": 5}, "percent_of_heat_by_branch": {"1": 34, "2": 25, "3": 20, "4": 4, "5": 4, "6": 2, "7 to 24": 12}, "modes_that_carry_the_most_heat": [{"branch": 2, "at": "q = (1/5, 0, 0)", "equivalent_wavevectors": 2, "frequency_cm-1": 14, "speed_km_per_s": 2.8, "lifetime_ps": 760, "percent_of_heat": 2.4}, {"branch": 3, "at": "q = (0, 1/15, 0)", "equivalent_wavevectors": 2, "frequency_cm-1": 30, "speed_km_per_s": 5.0, "lifetime_ps": 160, "percent_of_heat": 1.9}, {"branch": 1, "at": "q = (1/5, 1/15, 0)", "equivalent_wavevectors": 4, "frequency_cm-1": 21, "speed_km_per_s": 3.1, "lifetime_ps": 250, "percent_of_heat": 1.9}, {"branch": 1, "at": "q = (0, 1/15, 0)", "equivalent_wavevectors": 2, "frequency_cm-1": 13, "speed_km_per_s": 2.3, "lifetime_ps": 700, "percent_of_heat": 1.8}, {"branch": 3, "at": "q = (1/5, 1/15, 0)", "equivalent_wavevectors": 4, "frequency_cm-1": 39, "speed_km_per_s": 4.9, "lifetime_ps": 91, "percent_of_heat": 1.7}, {"branch": 3, "at": "q = (0, 0, 1/9)", "equivalent_wavevectors": 2, "frequency_cm-1": 28, "speed_km_per_s": 5.1, "lifetime_ps": 140, "percent_of_heat": 1.6}, {"branch": 1, "at": "q = (1/5, 0, 0)", "equivalent_wavevectors": 2, "frequency_cm-1": 14, "speed_km_per_s": 2.7, "lifetime_ps": 510, "percent_of_heat": 1.6}, {"branch": 3, "at": "q = (1/5, 0, 0)", "equivalent_wavevectors": 2, "frequency_cm-1": 30, "speed_km_per_s": 5.4, "lifetime_ps": 120, "percent_of_heat": 1.4}], "heat_capacity_weighted_anharmonic_linewidth_percent_of_frequency": 0.65, "cubic_forces_at_classical_thermal_displacements_percent_of_harmonic": 19, "four_phonon_percent_of_heat_carrying_phonons_scattering": 8, "tunnelling_percent_of_conductivity": 0}, "ground_state": {"method": "r²SCAN", "program": "dft", "energy_above_hull_meV_per_atom": 19, "magnetic_order": "none"}, "notes_on_the_results": {"notes": ["The direction of the lowest principal value lies 38° from the normal to a and b.", "The conductivity would be 9% higher without four-phonon scattering, and 2% lower in the relaxation-time approximation.", "Our own correction for the longest sound waves, which phono3py's mesh samples poorly, gives 12% of the conductivity.", "By the fitted force constants, the lowest optical mode at Γ is 64 cm⁻¹, moving the atoms mostly along b, with 52% of its kinetic energy on Zn (29% on Zn1 and 23% on Zn2) and 48% on Se (24% on Se2 and 19% on Se3); and the lowest mode of the waves that double the cell, at the zone-boundary point q = (1, 0, 0), is 54 cm⁻¹, moving the atoms mostly along b, with 54% of its kinetic energy on Se (39% on Se2) and 44% on Zn (41% on Zn1). A mode can be low because its atoms are heavy, so these shares needn't show which atom is held most loosely.", "A separate calculation of its harmonic spectrum, by frozen waves, found no imaginary mode at its own wavevectors."]}, "run_times": {"this_property": ["Drawing of randomly displaced supercells: 1 s on 4 vCPUs (Intel Xeon).", "r²SCAN single point, 112 runs: from 12 s (24 atoms, 12 k-points) to 52 s (40 atoms, 2×2×2 k-mesh) on 4 vCPUs, summing to 43 min.", "r²SCAN single point, 70 runs: from 8 s (32 atoms, 15 k-points) to 23 s (40 atoms, 3×3×3 k-mesh) on 16 vCPUs (AMD EPYC), summing to 13 min.", "r²SCAN DFPT permittivity and Born charges with their ground state (8 atoms, 72 k-points, 270-point k-mesh for the density and further k-points of its own for the field's response): 53 s on 16 vCPUs (AMD EPYC).", "phono3py and FourPhonon, phonon Boltzmann transport with three-phonon scattering and randomly sampled four-phonon processes, after a fit of force constants to given forces (8 atoms, 1,350 three-phonon q-points): 6.0 min on 16 vCPUs (Intel Xeon).", "Together these used 8.3 vCPU-hours."]}}